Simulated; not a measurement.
{"formula": "Cu2Au4AlSb", "space_group": "R-3m", "property": "orbital make-up of the electronic states", "method": {"name": "r²SCAN, with Löwdin's projections of the states", "program": "our DFT code", "known_error": "In our tests on 61 crystals, our DFT code and VASP agreed within 0.05 eV on a centre and 1 point on a share nine times in ten, but another choice of orbitals often changes a share by 10 to 60% of itself, and typically moves a centre by 0.1 eV, or by 0.3 for an early metal's d and 0.7 for a metal's p."}, "notes": ["Our DFT code projects the states on free atoms' orbitals, made orthogonal by Löwdin's method, and our own script averages over energy, so counts and shares are approximate.", "A shell's centre is the mean energy of the middle 80% of its filled states, over all its element's atoms, and its marks are the means around their 10% and 90% points. Its count includes its share of the bonds, so a formally empty shell has one too.", "Energies are from the Fermi level, and states are counted down to −12 eV, or −17 for Al 3p, Sb 5s and Sb 5p. A shell may have gaps between its marks, so its centre is a mean and needn't be a level. Weight in a distant band can pull a mark far out, and the centre too.", "Densities of states are of both spins, and are converged to about 5%, except beside narrow peaks and in dips. Those at the Fermi level are averaged over about 0.1 eV, so beside a steep edge they take in its tail.", "These states are calculated without spin–orbit coupling, which would split Au 5d and Sb 5p."], "caution": "Some of these results are doubtful; see the notes after them.", "values": {"filled_shells": {"Cu 3d": {"electrons_per_atom": 9.8, "centre_eV": -2.68, "lower_mark_eV": -4.5, "upper_mark_eV": -2.0}, "Au 5d": {"electrons_per_atom": 9.7, "centre_eV": -5.22, "lower_mark_eV": -6.7, "upper_mark_eV": -3.1}, "Al 3p": {"electrons_per_atom": 2.6, "centre_eV": -4.79, "lower_mark_eV": -8.0, "upper_mark_eV": -0.8}, "Sb 5s": {"electrons_per_atom": 1.9, "centre_eV": -9.37, "lower_mark_eV": -11.2, "upper_mark_eV": -2.6}, "Sb 5p": {"electrons_per_atom": 3.6, "centre_eV": -3.72, "lower_mark_eV": -6.9, "upper_mark_eV": -0.6}}, "states_at_the_fermi_level_per_eV_per_atom": 0.32, "mean_states_per_eV_per_atom_in_ranges_from_the_fermi_level": {"−1.5 to 0 eV": 0.32, "−0.3 to 0 eV": 0.31, "0 to 0.3 eV": 0.32, "0 to 1.5 eV": 0.31}, "shares_at_the_fermi_level_percent": {"Sb 5p": 22, "Au 5d": 14, "Al 3p": 12, "Cu 3d": 9, "Sb 5s": 1, "the rest": 41}, "states_at_the_fermi_level_per_eV_per_atom_of_its_element": {"Cu 3d": 0.11, "Au 5d": 0.089, "Al 3p": 0.31, "Sb 5s": 0.037, "Sb 5p": 0.56}}, "structure": {"cell": {"a": 4.37, "c": 24.896}, "sites": [["Cu", "6c", 0, 0, 0.2615], ["Au", "6c", 0, 0, 0.1071], ["Au", "6c", 0, 0, 0.3701], ["Al", "3a", 0, 0, 0], ["Sb", "3b", 0, 0, 0.5]], "relaxed_in": "r²SCAN", "starting_structure": "a calculated one from the Alexandria database"}, "ground_state": {"method": "r²SCAN", "program": "our DFT code", "energy_above_hull_meV_per_atom": 102, "magnetic_order": "none"}, "notes_on_the_results": {"notes": ["Within 1.5 eV of the Fermi level the density of states, per eV and atom and averaged over about 0.1 eV, is highest (0.38) at the lower end of that range. Within 1.5 eV of the Fermi level it is lowest (0.28) at −0.35 eV.", "The rest of the states lies in shells that aren't named, such as most elements' outer s, or in no orbital, as between the atoms. At the Fermi level it is so large that the named shells are a poor description. Most metals' empty p shells aren't projected on, so their neighbours' counts and shares take in part of that weight."]}, "run_times": {"this_property": ["Our DFT code, r²SCAN single point with density of states (8 atoms, 10×10×10 k-mesh, 18×18×18 k-mesh for the density of states): 28 s on 16 vCPUs (AMD EPYC)."]}}